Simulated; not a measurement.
{"property": "migration barrier, by several methods", "host": "In2O3", "host_structure": "bixbyite", "defect": "interstitial Mo", "charge": 6, "unpaired_electrons": 0, "definition": "The highest point of the lowest path that was found on which the guest can travel without end in at least one direction, counted from the defect's lowest form (a form is a relaxed local minimum), at a fixed charge and spin. As for diffusion in equilibrium, the path needn't pass through that form, though a guest that starts there has to get out of it first. The guest may take a host atom's site while that atom stays beside it (within 3.3 Å for the lowest form, unless the path has a lower one, and about 4.7 Å on the way, or 0.3 Å more in the larger cell). It leaves out the energy to form the defect, and any trapping at others. That path is r²SCAN's, for travel in all three dimensions. A rough first look in r²SCAN tried the charges +6, +5, +4, +3 and +2, and set aside +2, for which it had no lowest form that held its carriers. This one was taken as the lowest of the rest over part of the gap. It needn't be the stable one at a given Fermi level.", "in_every_method": "The structures are r²SCAN's, in fixed supercells on the host's r²SCAN lattice, and the other methods' values are at those. A method shares the doubts of those that it builds on. There is no zero-point, thermal or spin–orbit term, and the two functionals have no added dispersion term. The values are for supercells with no spin polarisation, and a state with opposite moments on two parts of the defect can be lower. A charged cell has a uniform background, and no correction, which would nearly cancel in a barrier.", "check_against_measurements": "The only measured barriers of interstitials in oxides were of H, Li and He in TiO₂, SnO₂ and In₂O₃. The methods agreed far better with each other than with those. The search can miss a lower form or path, which no later method would mend, and a measured barrier can include trapping or be along a harder direction.", "methods": [{"method": "r²SCAN", "program": "dft", "how": "Plane-wave PAW DFT, on the host's r²SCAN lattice, with the supercell fixed and all atoms free. Forms were relaxed from many starts and joined by climbing-image elastic bands, in r²SCAN at 420 eV, in 80 sites with one mean-value k-point. The search then went on from its low forms and hops in 320 sites with one mean-value k-point. In all it took 191 relaxations and 111 bands in r²SCAN. r²SCAN's barrier is from single points on the deciding structures, at 520 eV with 2×2×2 k-points. Those runs were made earlier, and aren't among the times below.", "known_error": "It missed 5 measured barriers in oxides by 0.42 eV on average (at worst 1.16 too low).", "doubts": ["Some of these results are doubtful; see the notes after them."], "barrier_eV": 2.4, "notes_on_the_results": {"doubts": ["r²SCAN's barrier changed by -0.56 eV from the smaller supercell to the larger, so it may not be converged in the cell's size.", "In r²SCAN another form that isn't compact lies up to 0.7 eV below the one that the barrier counts from. It isn't the zero here, so the barrier may be too low by that much, or the defect may break up before it travels.", "The lowest form's or the saddle's largest moves, in the smaller cell and then in HSE06, add up to over 0.8 Å, so HSE06's value is less sure. That was in the earlier runs, in which HSE06 also relaxed the structures."]}}, {"method": "HSE06", "program": "dft", "how": "r²SCAN's value, plus the change from r²SCAN to HSE06 in self-consistent single points, in 80 sites at 520 eV with one mean-value k-point.", "known_error": "It missed 5 measured barriers in oxides by 0.44 eV on average (at worst 1.17 too low).", "doubts": ["Some of these results are doubtful; see the notes after them."], "barrier_eV": 2.17, "notes_on_the_results": {"doubts": ["r²SCAN's value in the smaller cell, where this and the later corrections are taken, differs from the larger cell's by 0.56 eV."]}}, {"method": "RPA+ on r²SCAN's orbitals", "program": "dft", "how": "r²SCAN's value, plus the change from r²SCAN to exact exchange with random-phase correlation and a local short-range correction, evaluated once on r²SCAN's orbitals. That is for the whole cell of 80 sites at 500 eV, without the cores' correlation, at the one k-point (½, ½, 0).", "known_error": "It missed 5 measured barriers in oxides by 0.47 eV on average (at worst 1.16 too low). Another k-point moved its change by up to 0.24 eV in a test with a small gap, and by 0.03 or less in four others.", "barrier_eV": 2.34, "each_run_with_its_scf": ["22.6 minutes on 32 vCPUs, with 23 GiB", "21.9 minutes on 32 vCPUs, with 23 GiB"]}, {"method": "RPA+ on HSE06's orbitals", "program": "dft", "how": "HSE06's value, plus the change from HSE06 to exact exchange with random-phase correlation and a local short-range correction, evaluated once on HSE06's orbitals. That is for the whole cell of 80 sites at 500 eV, without the cores' correlation, at the one k-point (½, ½, 0).", "known_error": "It missed 5 measured barriers in oxides by 0.47 eV on average (at worst 1.16 too low). Other k-points moved its change by up to 0.05 eV in five hops in Si and Ge.", "barrier_eV": 2.3, "each_run_with_its_scf": ["24.8 minutes on 32 vCPUs, with 27 GiB", "24.6 minutes on 32 vCPUs, with 27 GiB"]}, {"method": "CCSD(T) embedded in RPA+", "program": "dft", "how": "The value in RPA+ on HSE06's orbitals, plus the change when coupled cluster with singles, doubles and perturbative triples replaces it for a region around the defect, in the same cell and at the same k-point. It keeps about 8 to 11 virtual natural orbitals for each occupied one, with an MP2 correction for more. The rest of the crystal stays in RPA+.", "known_error": "It missed 5 measured barriers in oxides by 0.46 eV on average (at worst 1.13 too low). A larger region or more virtual orbitals moved it by up to 0.03 eV in five simple closed-shell hops.", "why_null": "It wasn't run, since a region of whole shells, with all the nearest neighbours of the atoms that change, would have over about 48 occupied orbitals, the limit that was set for these machines' memory.", "barrier_eV": null}], "structures": {"about": "r²SCAN's places in the smaller cell, in Å, of the atoms near the change, at the minimum and then at the saddle, where like atoms are paired by nearness. The saddle needn't lie beside the minimum, so the arrows needn't show a single hop, and an atom's periodic image may be nearer to the guest than the place that is shown.", "unit_cell_ang": [[10.157, 0.0, 0.0], [0.0, 10.157, 0.0], [0.0, 0.0, 10.157]], "supercell_ang": [[0.0, 10.157, 0.0], [10.157, 0.0, 0.0], [0.0, 0.0, -10.157]], "atoms": ["Mo 0.00 0.00 0.00 → -0.91 -1.07 -0.51", "O -3.77 -1.19 -1.44 → -3.09 -1.05 -1.06", "In 1.08 3.72 1.18 → 2.30 2.86 0.05", "In 2.77 2.19 -0.48 → 1.89 0.13 -0.03", "O -1.26 1.06 -0.81 → -1.09 0.64 -0.95", "O -1.32 -0.91 0.85 → -1.61 -1.17 1.13", "O 0.59 -1.31 -1.13 → 0.75 -1.32 -1.53", "O -1.42 -3.36 -1.41 → -1.22 -2.86 -1.10", "O 0.76 1.34 1.15 → 1.07 1.60 1.37", "O 3.85 3.60 -1.46 → 3.77 3.57 -1.34", "O 1.27 1.12 -1.45 → 1.56 1.42 -1.60", "O 3.68 1.06 0.97 → 3.61 1.03 0.88", "O 3.21 3.83 1.30 → 3.36 3.92 1.48", "O 1.24 -1.21 1.37 → 0.78 -1.37 0.89", "O 1.02 3.88 -0.94 → 0.94 4.06 -1.01", "In -2.87 0.31 -2.63 → -2.84 0.34 -2.68", "In -2.87 -2.54 -0.02 → -3.16 -2.80 0.27", "In -4.91 -0.02 -0.02 → -4.88 0.02 -0.01", "O 1.30 3.83 3.36 → 1.32 3.88 3.62", "O -1.11 3.52 1.33 → -1.35 3.41 1.33", "In -5.35 -2.53 -2.22 → -5.51 -2.63 -2.34", "O 3.56 -1.08 -0.96 → 3.56 -1.08 -0.99", "O 0.98 6.03 0.98 → 0.92 6.09 1.05", "In -0.72 5.29 -0.20 → -0.58 4.99 0.10", "O -4.14 -1.53 1.35 → -4.31 -1.50 1.40", "In -0.46 2.41 3.10 → -0.24 2.53 2.88", "In 2.51 5.55 2.73 → 2.32 5.40 2.60", "O -4.14 1.59 -1.37 → -4.08 1.55 -1.37", "O -4.13 -3.96 -0.99 → -4.18 -3.93 -1.10", "In 2.30 0.29 2.54 → 2.32 0.53 2.77", "In 2.35 -0.32 -2.60 → 2.26 -0.21 -2.87", "In 2.37 -2.54 0.08 → 2.22 -2.79 -0.03", "O -1.85 -1.18 -3.71 → -1.83 -1.20 -3.71", "In -0.31 -2.51 -2.96 → -0.23 -2.54 -3.13", "In 4.52 5.11 -0.01 → 4.51 5.08 0.00", "In 2.36 4.80 -2.62 → 2.31 4.74 -2.62", "O -4.22 -3.47 -3.75 → -4.25 -3.50 -3.76"]}, "run_times": ["r²SCAN single point, in the DFT code, 2 runs (81 atoms): 10 s each on 16 vCPUs (AMD EPYC).", "HSE06 single point, in the DFT code, 2 runs (81 atoms): 52 to 53 s each on 16 vCPUs (AMD EPYC).", "RPA+ single point on r²SCAN's orbitals, in the DFT code, 2 runs (81 atoms): 1,313 to 1,360 s each on 32 vCPUs (AMD EPYC).", "RPA+ single point on HSE06's orbitals, in the DFT code, 2 runs (81 atoms): 1,477 to 1,488 s each on 32 vCPUs (AMD EPYC)."]}